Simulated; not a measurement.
{"formula": "ScPdIn5", "space_group": "P4/mmm", "property": "Bader charges", "method": {"name": "r²SCAN, with Bader's analysis of the density", "program": "our DFT code", "known_error": "In our tests on over 100 crystals, our DFT code's and VASP's mean charges of an element differed by 0.01 e in the median, and by about 0.3 e at most, in perchlorates, where our DFT code's match a calculation with all the electrons."}, "notes": ["Sites are numbered by element in the order of the structure's list, and are given only where an element's atoms differ by 0.05 e or more.", "A Bader charge is not an oxidation state: in a salt it's usually smaller, and in an alloy it also counts how the atoms share the space.", "Our own script averages the atoms' charges, and gives any maximum of the density on a bond between two like atoms of a non-metal or metalloid to those atoms.", "Electrons between the atoms, as in an electride, count as an atom's unless the density has a maximum there."], "values": {"mean_charges_e": {"Sc": 1.39, "Pd": -0.86, "In": -0.11}, "charges_of_unlike_sites_e": {"In1": -0.38, "In2": -0.04}, "mean_basin_volumes_Å3": {"Sc": 13.2, "Pd": 21.1, "In": 24.4}}, "structure": {"cell": {"a": 4.644, "c": 7.24}, "sites": [["Sc", "1a", 0, 0, 0], ["Pd", "1b", 0, 0, 0.5], ["In", "1c", 0.5, 0.5, 0], ["In", "4i", 0, 0.5, 0.2898]], "relaxed_in": "r²SCAN", "starting_structure": "a calculated one from the Alexandria database"}, "ground_state": {"method": "r²SCAN", "program": "our DFT code", "energy_above_hull_meV_per_atom": 14, "magnetic_order": "none"}, "run_times": {"this_property": ["Our DFT code, r²SCAN single point with Bader charges (7 atoms, 576 k-points): 21 s on 4 vCPUs (AMD EPYC)."]}}